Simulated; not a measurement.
{"formula": "BaCuPuTe4", "space_group": "P2_1/m", "property": "relaxed structure and formation energy", "method": {"name": "r²SCAN+rVV10", "program": "dft", "known_error": "On compounds of Pa to Cm in our tests, with or without rVV10, it missed over 50 measured formation enthalpies by 0.07 to 0.08 eV per atom and 147 volumes by 2.2% on average."}, "notes": ["A learned potential took the relaxation's first steps, and DFT finished it. No distortion of lower symmetry was looked for, except any that an order of spins or orbitals brings, so the crystal may be unstable against one.", "The values with spin–orbit coupling rest on a further run, with no atom moved and the spins started along c. All the others leave it out. With Pa to Cm we haven't tested the coupling's effect on the formation energy against measurement, and it can differ much between functionals and between programs.", "The hull is built from a list of measured and predicted phases of these elements, in the same method. Most of those were relaxed by a learned potential and then loosely by DFT, which in a few left the potential's cell as it was.", "In our tests the cohesive energies of 22 transition metals missed by 0.4 eV per atom on average, and a compound carries its elements' errors in proportion.", "In our tests the cohesive energies of Th to Cm missed by up to 1 eV per atom.", "The density takes Pu's mass number as 244.", "The states at the Fermi level are averaged over about 0.1 eV.", "A label such as Te1 counts that element's sites, in the structure's order.", "The formation energy is relative to bcc Ba, fcc Cu, distorted δ-Pu (not its usual form, antiferromagnetic in r²SCAN+rVV10, unlike the real metal) and trigonal Te.", "Our list of phases has no other structure of this formula, so none was compared.", "A partly filled 5f shell has several states in r²SCAN, and a calculation can end in one that is up to 0.1 eV per atom above the lowest, with another gap and another ranking of the magnetic orders. In our tests, r²SCAN's volumes for metals with moments on plutonium ran from 6% too small to 10% too large.", "The moments on plutonium are the spins alone, without the orbital moment, which opposes the spin and is usually as large or larger. The real moments on plutonium, and their order, may be quite different, and in many such metals they vanish. With five 5f electrons plutonium's real moment is about 1 μB at most, and with six it is zero, so a larger spin here doesn't mean a larger real moment.", "Plutonium has no stable isotope, so this crystal is radioactive.", "DFT can miss strong correlation in the 5f bands of plutonium, so the real states at the Fermi level may be quite different.", "r²SCAN+rVV10 can give a metal moments that are too large, or that the real one lacks, and can choose the wrong order."], "caution": "Some of these results are doubtful; see the notes after them.", "values": {"formation_energy_eV_per_atom": -1.139, "energy_above_hull_meV_per_atom": 29, "cohesive_energy_eV_per_atom": 4.01, "band_gap_eV": 0.0, "states_at_fermi_level_per_eV_per_atom": 0.4, "unenhanced_sommerfeld_coefficient_mJ_per_K2_per_mol_of_atoms": 0.95, "density_g_per_cm3": 7.3, "volume_Å3_per_atom": 31.04, "magnetic_order": "antiferromagnetic", "kind_of_order_is_decided_in_this_method": false, "net_moment_μB_per_formula_unit": 0.0, "formation_energy_with_spin_orbit_eV_per_atom": -1.124, "band_gap_with_spin_orbit_eV": 0.0, "states_at_fermi_level_with_spin_orbit_per_eV_per_atom": 0.44, "dimensions_of_bonding": 3, "is_polar": false, "nearest_neighbours_Å": {"Cu–Te": 2.52, "Pu–Te": 3.11, "Ba–Te": 3.42}, "neighbours": {"Ba": "8 Te at 3.42 to 3.61 Å", "Cu": "4 Te (1 at 2.52, 1 at 2.53 and 2 at 2.61 Å) and 1 Pu at 3.33 Å [CuTe₄, with angles of 76, 104, 118 and 126°]", "Pu": "8 Te at 3.11 to 3.31 Å and 1 Cu at 3.33 Å", "Te1": "1 Cu at 2.52 Å, 1 Pu at 3.11 Å and 3 Ba (2 at 3.42 and 1 at 3.45 Å)", "Te2": "1 Cu at 2.53 Å, 3 Pu (1 at 3.14 and 2 at 3.30 Å) and 1 Ba at 3.47 Å", "Te3": "1 Cu at 2.61 Å, 1 Te at 3.08 Å, 2 Pu at 3.26 and 3.31 Å and 2 Ba at 3.58 and 3.61 Å"}, "shortest_distances_of_other_pairs_Å": {"Ba–Cu": 3.94}, "lowest_mixture_of_other_formulas": [{"formula": "BaCuPuTe3", "space_group": "Cmcm", "share_of_atoms": 0.381, "formation_energy_eV_per_atom": -1.354, "structure_is_from": "Alexandria"}, {"formula": "PuTe3", "space_group": "Cmcm", "share_of_atoms": 0.318, "formation_energy_eV_per_atom": -0.963, "structure_is_from": "the Materials Project"}, {"formula": "BaTe", "space_group": "Fm-3m", "share_of_atoms": 0.159, "formation_energy_eV_per_atom": -2.114, "structure_is_from": "the Materials Project"}, {"formula": "Cu5Te4", "space_group": "Pmm2", "share_of_atoms": 0.143, "formation_energy_eV_per_atom": -0.076, "structure_is_from": "our own calculations"}], "energy_above_that_mixture_meV_per_atom": 29}, "structure": {"cell": {"a": 7.646, "b": 6.295, "c": 9.473, "beta": 107.64}, "sites": [["Ba", "2e", 0.247, 0.25, 0.0638], ["Cu", "2e", 0.7345, 0.25, 0.6825], ["Pu", "2e", 0.2782, 0.25, 0.5641], ["Te", "2e", 0.5695, 0.25, 0.8756], ["Te", "2e", 0.5843, 0.25, 0.405], ["Te", "4f", 0.0141, 0.505, 0.7203]], "relaxed_in": "r²SCAN+rVV10", "before_relaxation": {"source": "a calculated one from the Alexandria database", "space_group": "P2_1/m", "cell": {"a": 7.696, "b": 6.346, "c": 9.577, "beta": 107.33}, "sites": [["Ba", "2e", 0.2472, 0.25, 0.0642], ["Cu", "2e", 0.7358, 0.25, 0.6811], ["Pu", "2e", 0.2746, 0.25, 0.5603], ["Te", "2e", 0.5619, 0.25, 0.8686], ["Te", "2e", 0.5809, 0.25, 0.406], ["Te", "4f", 0.0155, 0.5046, 0.7169]]}}, "notes_on_the_results": {"notes": ["Through its 8 Te, Ba shares faces with 2 Pu, edges with 4 Ba, 3 Cu and 2 Pu, and corners with 2 Ba, 2 Cu and 4 Pu. Through its 4 Te, Cu shares edges with 3 Ba and 4 Pu, and corners with 2 Ba. Through its 8 Te, Pu shares faces with 2 Ba, edges with 2 Ba, 4 Cu and 4 Pu, and corners with 4 Ba and 2 Pu.", "The magnetic order is undecided, since the lowest states are too close to rank with confidence."]}, "run_times": {"relaxation_and_ground_state": ["The learned potential PET-OMat, first guess at the structure, which DFT may not use (14 atoms): 12 s on 4 vCPUs (AMD EPYC).", "r²SCAN+rVV10 single point (14 atoms, 24 k-points, spin-polarised): 20 min on 4 vCPUs (Intel Xeon).", "r²SCAN+rVV10 single point, 14 runs (spin-polarised): from 97 s (14 atoms, 80 k-points, light settings) to 22 min (28 atoms, 100 k-points) on 16 vCPUs (Intel Xeon), summing to 82 min.", "r²SCAN+rVV10 single point, 2 runs (28 atoms, 100 k-points, spin-polarised): 36 to 91 min each on 32 vCPUs (Intel Xeon).", "r²SCAN+rVV10 relaxation, 3 runs (spin-polarised): from 9.7 min (14 atoms, 90 k-points, 7 steps) to 18 min (28 atoms, 50 k-points, 5 steps) on 16 vCPUs (Intel Xeon), summing to 38 min.", "r²SCAN+rVV10 relaxation, 2 runs (28 atoms, spin-polarised): 26 min (100 k-points, 2 steps) and 63 min (50 k-points, 5 steps) on 32 vCPUs (Intel Xeon).", "r²SCAN+rVV10 single point with band energies (28 atoms, 100 k-points, bands at 113 k-points, spin-polarised): 20 min on 16 vCPUs (Intel Xeon).", "r²SCAN+rVV10 single point with density of states (28 atoms, 24 k-points, 192-point k-mesh for the density of states, spin-polarised): 8.9 min on 16 vCPUs (Intel Xeon).", "r²SCAN+rVV10+SOC single point with density of states (28 atoms, 24 k-points, 192-point k-mesh for the density of states): 2.0 h on 16 vCPUs (Intel Xeon).", "Together these used 188 vCPU-hours."]}}